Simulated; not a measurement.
{"formula": "CsBa2Co2F11", "space_group": "I-4m2", "property": "orbital make-up of the electronic states", "method": {"name": "r²SCAN+U (U = 2.3 eV on Co), with Löwdin's projections of the states", "program": "our DFT code", "known_error": "In our tests on eleven compounds of Cr to Ni, VASP's U, which acts on other orbitals than our DFT code's, gave the d states 1 to 9 points more of the valence edge, in one made the lowest empty state another band's, and moved the d states' centre up by up to 0.4 eV and the anion's p down by up to 0.6 in the five where those were compared, while another choice of orbitals often changes a share by 10 to 60% of itself."}, "notes": ["Our DFT code projects the states on free atoms' orbitals, made orthogonal by Löwdin's method, and our own script averages over energy, so counts and shares are approximate.", "A shell's centre is the mean energy of the middle 80% of its filled states, over all its element's atoms, and its marks are the means around their 10% and 90% points. Its count includes its share of the bonds, so a formally empty shell has one too.", "What a shell has below the lowest energy that is counted, as in the 2s bands of N, O and F, is left out, so its count can be short.", "Energies are from the valence-band top, and states are counted down to −12 eV, or −17 for Cs 5p and Ba 5p. A shell may have gaps between its marks, so its centre is a mean and needn't be a level. Weight in a distant band can pull a mark far out, and the centre too.", "The U lowers the filled states of the shell that it acts on and raises the empty ones, so these figures depend on its size.", "The shares of the highest filled and the lowest empty state are means over any states that are degenerate with them. Those within 0.3 eV can differ, since a flatter band nearby can outweigh that state.", "The rest of the states lies in shells that aren't named, such as most elements' outer s, or in no orbital, as between the atoms. Most metals' empty p shells aren't projected on, so their neighbours' counts and shares take in part of that weight.", "The empty d shell of Ba is projected on for the shares, and not for the counts.", "The empty d shell of Cs isn't projected on, so the other atoms' shares take in part of that weight.", "The d shell of Ba is wide enough to take in part of the neighbours' states, so its weight in the filled states can be too high.", "These states are calculated without spin–orbit coupling, which would split Ba 5p and Cs 5p.", "The remaining notes are on the crystal's structure and ground state.", "In our tests on five chlorides and bromides, the gap in r²SCAN with a U was up to 1.5 eV too narrow. We have tested no fluoride, whose gap may be several eV too narrow.", "r²SCAN+U can choose the wrong magnetic order, or give one to a crystal that really has none.", "With a U, an order of the d orbitals can distort a crystal far more than it really does."], "caution": "The crystal's structure or ground state is in some doubt; see the notes after the results.", "structure": {"cell": {"a": 5.939, "c": 15.53}, "sites": [["Cs", "2a", 0, 0, 0], ["Ba", "2c", 0, 0.5, 0.25], ["Ba", "2d", 0, 0.5, 0.75], ["Co", "4e", 0, 0, 0.3762], ["F", "2b", 0, 0, 0.5], ["F", "4e", 0, 0, 0.2498], ["F", "16j", 0.2232, 0.2278, 0.3665]], "relaxed_in": "r²SCAN+U (U = 2.3 eV on Co)", "starting_structure": "a calculated one, made by putting other elements into a structure from the Materials Project or the Crystallography Open Database and relaxing it with the learned potential PET-OMat"}, "values": {"filled_shells": {"Cs 5p": {"electrons_per_atom": 6.0, "centre_eV": -4.44, "lower_mark_eV": -4.7, "upper_mark_eV": -3.1}, "Ba 5p": {"electrons_per_atom": 6.0, "centre_eV": -9.13, "lower_mark_eV": -9.3, "upper_mark_eV": -8.1}, "Co 3d": {"electrons_per_atom": 6.6, "centre_eV": -4.2, "lower_mark_eV": -6.2, "upper_mark_eV": -0.2}, "F 2p": {"electrons_per_atom": 5.7, "centre_eV": -1.94, "lower_mark_eV": -3.9, "upper_mark_eV": -0.8}}, "shares_within_0.3_eV_of_the_valence_band_top_percent": {"F 2p": 62, "Co 3d": 36, "Ba 5d": 1, "the rest": 2}, "shares_within_0.3_eV_of_the_conduction_band_bottom_percent": {"Co 3d": 87, "F 2p": 12, "the rest": 1}, "shares_of_the_highest_filled_state_percent": {"F 2p": 66, "Co 3d": 32, "the rest": 1}, "shares_of_the_lowest_empty_state_percent": {"Co 3d": 84, "F 2p": 14, "Ba 5d": 1, "the rest": 1}}, "ground_state": {"method": "r²SCAN+U", "program": "our DFT code", "energy_above_hull_meV_per_atom": 0, "magnetic_order": "antiferromagnetic"}, "notes_on_the_results": {"notes": ["The highest energy at which Cs 5p holds most of the states is −4.46 eV, with no empty range between that and the next filled states. The highest energy at which Ba 5p holds most of the states is −8.96 eV, and the next band begins 2.70 eV above that.", "The remaining notes are on the crystal's structure and ground state.", "The crystal's structure is within 0.1 Å of space group I4/mmm.", "The crystal's relaxation began in space group I4/mmm with 16 atoms in the primitive cell, and didn't keep that symmetry.", "The electrons with a U may settle in several states, and this is the lowest that a search found in this cell."]}, "run_times": {"this_property": ["Our DFT code, r²SCAN+U single point with density of states, 2 runs (16 atoms, 5×5×5 k-mesh, 10×10×10 k-mesh for the density of states, spin-polarised): 2.4 to 5.0 min each on 16 vCPUs.", "Of these, the runs added for the analysis of the shells (methods run: r²SCAN+U) used 80 vCPU-minutes.", "Of these, the runs added for the analysis of the band edges (methods run: r²SCAN+U) used 38 vCPU-minutes.", "A calculation may also rest on runs that weren't added for it."]}}